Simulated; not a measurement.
{"formula": "Ta2CSe2", "space_group": "R-3m", "property": "band gap", "method": {"name": "HSE06, without phonons or spin–orbit coupling, but for the values that name the coupling", "program": "our DFT code", "known_error": "In our tests HSE06 closed several narrow gaps, of up to 0.3 eV, and an optical one of 0.75 eV. A zero can also be false where the real crystal has a lower symmetry."}, "notes": ["The calculation keeps the crystal's symmetry, so it could miss a gap that needs orbitals or charges to order, or atoms to pair."], "caution": "The crystal's structure or ground state is in some doubt; see the notes after the results.", "values": {"band_gap_eV": 0.0, "band_gap_with_spin_orbit_eV": 0.0}, "structure": {"cell": {"a": 3.323, "c": 27.278}, "sites": [["Ta", "6c", 0, 0, 0.3754], ["C", "3a", 0, 0, 0], ["Se", "6c", 0, 0, 0.2264]], "relaxed_in": "r²SCAN+rVV10", "starting_structure": "a calculated one from the Alexandria database"}, "ground_state": {"method": "r²SCAN+rVV10", "program": "our DFT code", "energy_above_hull_meV_per_atom": 0, "band_gap_eV": 0.0, "band_gap_with_spin_orbit_eV": 0.0, "magnetic_order": "none"}, "notes_on_the_results": {"notes": ["When HSE06 is made self-consistent with spin–orbit coupling, there is still no gap.", "The remaining notes are on the crystal's structure and ground state.", "The crystal's relaxation moved far from the starting structure.", "The crystal's relaxation began in space group C2/m with 5 atoms in the primitive cell, and ended within 0.03 Å of the higher symmetry of space group R-3m.", "An estimate puts this formula's other structure higher. It rests on a stored DFT result in VASP's r²SCAN+rVV10, shifted by a fit to the scale of our DFT code's r²SCAN+rVV10. Only the shift depends on a structure that a learned potential relaxed."]}, "run_times": {"this_property": ["Our DFT code, HSE06 single point with band energies (5 atoms, 192 k-points, bands at 10 k-points): 19 s on 16 vCPUs (AMD EPYC).", "Our DFT code, HSE06 single point (5 atoms, 192 k-points): 9 s on 16 vCPUs (AMD EPYC).", "Our DFT code, r²SCAN+SOC single point with band energies (5 atoms, 300 k-points, with a search for the band edges over many further k-points): 19 s on 16 vCPUs (AMD EPYC).", "Our DFT code, HSE06+SOC single point with band energies (5 atoms, 192 k-points, bands at 4 k-points): 1.8 min on 16 vCPUs (AMD EPYC).", "Our DFT code, r²SCAN single point, 2 runs (5 atoms): 5 s (98 k-points) and 14 s (1,125 k-points) on 4 vCPUs (Intel Xeon).", "Our DFT code, r²SCAN single point with band energies (5 atoms, 576 k-points, bands at 642 k-points): 6 s on 16 vCPUs (AMD EPYC).", "Together these used 44 vCPU-minutes."]}}